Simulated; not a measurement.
{"formula": "Mg2Rh", "space_group": "P-62m", "property": "electric field gradients and quadrupole couplings", "method": {"name": "r²SCAN", "program": "dft", "known_error": "In our tests on 74 crystals, 83 quadrupole couplings of various elements lay typically 10% from the measured ones, and within 25% four times in five, though small ones can be far off."}, "notes": ["The gradients are for atoms at rest. Vzz is the tensor's principal value of largest size. A coupling is the size of eQVzz/h, for the isotope's tabulated quadrupole moment Q (Stone, IAEA, INDC(NDS)-0833, 2021). A site's number counts its element's sites in the structure's order."], "caution": "Some of these results are doubtful; see the notes after them.", "values": {"sites": {"Mg1": {"Vzz_1e21_V_per_m2": -1.04, "asymmetry": 0.52, "Vzz_axis": "at right angles to c", "isotope": "25Mg", "quadrupole_coupling_size_MHz": 5.0, "highest_NQR_line_MHz": 1.43}, "Mg2": {"Vzz_1e21_V_per_m2": -1.28, "asymmetry": 0.47, "Vzz_axis": "at right angles to c", "isotope": "25Mg", "quadrupole_coupling_size_MHz": 6.16, "highest_NQR_line_MHz": 1.78}, "Rh1": {"Vzz_1e21_V_per_m2": -8.82, "asymmetry": 0.0}, "Rh2": {"Vzz_1e21_V_per_m2": -9.69, "asymmetry": 0.0}}}, "structure": {"cell": {"a": 7.451, "c": 3.141}, "sites": [["Mg", "3f", 0.3874, 0, 0], ["Mg", "3g", 0.7202, 0, 0.5], ["Rh", "1a", 0, 0, 0], ["Rh", "2d", "1/3", "2/3", 0.5]], "relaxed_in": "r²SCAN", "starting_structure": "a calculated one from the Alexandria database"}, "ground_state": {"method": "r²SCAN", "program": "dft", "energy_above_hull_meV_per_atom": 54, "magnetic_order": "none"}, "notes_on_the_results": {"notes": ["At Rh1 and Rh2, a coarser mesh of k-points may change the gradient by up to a quarter, or by 0.04 × 10²¹ V/m² where it is small.", "The remaining notes are on the crystal's structure and ground state.", "The crystal lies 54 meV per atom above another structure of this formula, one from the Materials Project in space group I4/mmm."]}, "run_times": {"this_property": ["r²SCAN single point with electric field gradients (9 atoms, 3,146 k-points): 18 s on 16 vCPUs (Intel Xeon).", "r²SCAN single point with electric field gradients (9 atoms, 1,620 k-points): 54 s on 4 vCPUs (Intel Xeon).", "Together these used 8.4 vCPU-minutes."]}}